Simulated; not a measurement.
{"formula": "Cu2CoSe4", "space_group": "C2/m", "property": "relaxed structure and formation energy", "method": {"name": "r²SCAN", "program": "dft", "known_error": "On compounds other than oxides and halides in our tests, it missed measured formation enthalpies by 0.06 eV per atom and volumes by 1.6% on average. Its competing phases and elements may have used any of our builds. Put on one zero, their energies agreed within 0.13 meV per atom in nine of ten, but about one magnetic run in fifty ended in another state."}, "notes": ["A learned potential took the relaxation's first steps, and DFT finished it. No distortion of lower symmetry was looked for, except any that an order of spins or orbitals brings, so the crystal may be unstable against one.", "The hull is built from a list of measured and predicted phases of these elements, in the same method. Most of those were relaxed by a learned potential and then loosely by DFT, which in a few left the potential's cell as it was.", "In our tests the cohesive energies of 22 transition metals missed by 0.4 eV per atom on average, and a compound carries its elements' errors in proportion.", "The states at the Fermi level are averaged over about 0.1 eV.", "A label such as Se1 counts that element's sites, in the structure's order.", "The formation energy is relative to fcc Cu, ferromagnetic fcc Co (lower in r²SCAN than its usual form) and trigonal Se.", "Our list of phases has no other structure of this formula, so none was compared."], "values": {"formation_energy_eV_per_atom": -0.142, "energy_above_hull_meV_per_atom": 126, "cohesive_energy_eV_per_atom": 3.37, "band_gap_eV": 0.0, "states_at_fermi_level_per_eV_per_atom": 0.44, "unenhanced_sommerfeld_coefficient_mJ_per_K2_per_mol_of_atoms": 1.03, "density_g_per_cm3": 7.0, "volume_Å3_per_atom": 17.02, "magnetic_order": "none", "dimensions_of_bonding": 3, "is_polar": false, "nearest_neighbours_Å": {"Co–Se": 2.4, "Cu–Se": 2.44}, "neighbours": {"Cu": "6 Se at 2.44 to 2.67 Å [CuSe₆ octahedron, angles 81 to 99°]", "Co": "6 Se (2 at 2.40 and 4 at 2.43 Å) [CoSe₆ octahedron, angles 81 to 99°]", "Se1": "1 Co at 2.40 Å, 3 Cu (2 at 2.44 and 1 at 2.67 Å) and 1 Se at 2.74 Å", "Se2": "2 Co at 2.43 Å and 3 Cu (1 at 2.49 and 2 at 2.61 Å)"}, "shortest_distances_of_other_pairs_Å": {"Cu–Co": 2.91, "Cu–Cu": 3.44, "Co–Co": 3.7}, "lowest_mixture_of_other_formulas": [{"formula": "CuCo2Se4", "space_group": "Fd-3m", "share_of_atoms": 0.5, "formation_energy_eV_per_atom": -0.361, "structure_is_by_analogy": true}, {"formula": "CuSe", "space_group": "P-3m1", "share_of_atoms": 0.429, "formation_energy_eV_per_atom": -0.203, "structure_is_from": "our own calculations"}, {"formula": "Se", "share_of_atoms": 0.071}], "energy_above_that_mixture_meV_per_atom": 126}, "structure": {"cell": {"a": 11.803, "b": 3.698, "c": 6.2, "beta": 118.31}, "sites": [["Cu", "4i", 0.2786, 0, 0.2965], ["Co", "2a", 0, 0, 0], ["Se", "4i", 0.0975, 0, 0.4391], ["Se", "4i", 0.3677, 0, 0.0045]], "relaxed_in": "r²SCAN", "before_relaxation": {"source": "a calculated one from the Alexandria database", "space_group": "C2/m", "cell": {"a": 11.785, "b": 3.767, "c": 6.286, "beta": 119.9}, "sites": [["Cu", "4i", 0.2747, 0, 0.2927], ["Co", "2a", 0, 0, 0], ["Se", "4i", 0.0989, 0, 0.4416], ["Se", "4i", 0.3692, 0, 0.0087]]}}, "notes_on_the_results": {"notes": ["Through its 6 Se, Cu shares a face with 1 Co, edges with 6 Cu, and corners with 6 Co. Through its 6 Se, Co shares faces with 2 Cu, edges with 2 Co, and corners with 12 Cu.", "No lower state came from starting with parallel or opposed spins. The first, coarse run had moments, which died in the relaxation."]}, "run_times": {"relaxation_and_ground_state": ["The learned potential PET-OMat, first guess at the structure, which DFT may not use (7 atoms): 11 s on 4 vCPUs (AMD EPYC).", "r²SCAN single point, 3 runs (7 atoms): from 18 s (480 k-points, light settings) to 29 s (80 k-points, spin-polarised) on 4 vCPUs (Intel Xeon), summing to 72 s.", "r²SCAN single point, 15 runs: from 11 s (7 atoms, 384 k-points, spin-polarised, light settings) to 99 s (14 atoms, 192 k-points, spin-polarised, light settings) on 16 vCPUs, summing to 8.7 min.", "r²SCAN relaxation, 9 runs: from 24 s (7 atoms, 288 k-points, spin-polarised, 10 steps) to 77 s (14 atoms, 180 k-points, spin-polarised, 9 steps) on 16 vCPUs (Intel Xeon), summing to 7.0 min.", "r²SCAN single point with band energies (7 atoms, 384 k-points, bands at 541 k-points): 20 s on 16 vCPUs (Intel Xeon).", "Together these used 4.3 vCPU-hours."]}}